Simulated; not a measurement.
{"formula": "TiSbS4", "space_group": "P2/m", "property": "optical response and colour of a metal", "method": {"name": "r²SCAN+rVV10", "program": "dft", "known_error": "In our tests on 21 metals, its reflectance near 633 nm missed the measured one by 4 percentage points in the median, but by 19 to 28 in copper, TiN and AuAl₂, and in an earlier test by 38 in VN."}, "notes": ["The spectrum is that of independent particles, without local fields or spin–orbit coupling. The free electrons' damping isn't calculated, but taken as 0.1 eV. The transitions between bands are smeared by 0.1 eV, and their lifetimes, which would smooth peaks and dips, are left out.", "A reflectance is a flat surface's at normal incidence, and the colour is that of its mirror reflection in daylight. They and ε are means over polarisations. The film is free-standing and has that mean ε, and the sunlight is AM1.5G. The sphere is far smaller than the wavelength, and a value for a range is a mean over photon energy. The dip is the lowest clear local minimum from 390 to 750 nm, and its place is only rough.", "Local fields would change ε most for light polarised perpendicular to its layers.", "The lowest plasmon is taken as the first energy at which ε₁ rises through zero with an ε₂ under 2, or under 5 if that zero is sharp. The strongest peak of energy loss can lie far higher."], "structure": {"cell": {"a": 6.297, "b": 3.556, "c": 5.819, "beta": 90.86}, "sites": [["Ti", "1a", 0, 0, 0], ["Sb", "1e", 0.5, 0.5, 0], ["S", "2m", 0.3152, 0, 0.2483], ["S", "2n", 0.1542, 0.5, 0.762]], "relaxed_in": "r²SCAN+rVV10", "starting_structure": "a calculated one from the Alexandria database"}, "values": {"unscreened_plasma_energy_of_free_electrons_eV": 2.78, "least_unscreened_plasma_energy_over_polarisations_eV": 0.66, "polarisation_of_plasmon_and_onset": "in the direction in which the crystal conducts best", "lowest_plasmon_eV": 0.88, "interband_onset_eV": 0.85, "width_of_clear_window_above_plasmon_eV": 0.0, "reflectance_percent": {"450 nm": 25, "550 nm": 27, "633 nm": 30, "650 nm": 31}, "permittivity_at_633_nm": {"ε1": 5.3, "ε2": 5.9}, "dip_in_reflectance": {"wavelength_nm": 440, "reflectance_percent": 25}, "interband_ε2": {"0.5 eV": 0.03, "0.75 eV": 0.44, "1 eV": 3.1, "1.25 eV": 11, "1.5 eV": 10, "2 eV": 5.8, "3 eV": 4.6, "5 eV": 11}, "colour_CIELAB": {"L*": 60, "a*": 1, "b*": 4, "C*": 4}, "sunlight_absorbed_by_an_opaque_piece_percent": 66, "daylight_through_a_10_nm_film_percent": 57, "width_of_hyperbolic_range_eV": 0.52, "absorption_of_a_small_sphere_in_water_um2_per_um3": {"400 to 700 nm": 12, "700 to 1350 nm": 5.1}, "mean_interband_ε2_from_800_to_2500_nm": 4.9}, "ground_state": {"method": "r²SCAN+rVV10", "program": "dft", "energy_above_hull_meV_per_atom": 54, "magnetic_order": "none"}, "notes_on_the_results": {"notes": ["The free electrons' plasma energy is 2.78 eV (4.1 along a, 2.5 along b and 0.7 along c). The plasmon is given for light polarised in the direction in which the crystal conducts best. With the transitions between bands, the lowest plasmon lies at 0.88 eV, where that polarisation's ε₁ rises through zero and ε₂, with the free electrons' part, is 3.8. With such a loss a zero counts only if its width is under a fifth of its energy, and this one's width is 0.10 eV, which depends on the assumed damping.", "Up to 8 eV, the mean ε₂ of the transitions between bands has local peaks of 10 at 1.5 eV and 13 at 4.8 eV. For light polarised in the direction in which the crystal conducts best, the ε₂ of the transitions between bands first reaches 1 at 0.85 eV. It is over 1 at the plasmon, so no clear window, in which it would stay under 1, opens there.", "At 633 nm, depending on the polarisation, the reflectance runs from 27 to 36%, a contrast of 9 points.", "Between 0.5 and 5 eV, a small sphere of it in water absorbs with its most prominent peak at 0.83 eV, where its cross-section for each volume is 8.6 μm² per μm³ and ε is −3.7 + 3.7i for the polarisation that absorbs most. By 5 eV that cross-section has risen further, to 36. The sphere's plasmon needs ε₁ near −3.5 and a small ε₂.", "From 0.3 eV, the lowest energy that is looked at, to 0.82 eV the crystal is hyperbolic: ε₁ is negative for one polarisation and positive for another, and in both larger in size than ε₂. The loss matters least at 0.54 eV, where ε is −39 + 10i along a and 7.8 + 0.40i along c. Its upper end is set by the negative ε₁, and just beyond it ε is −3.7 + 3.7i nearly perpendicular to the bc plane."]}, "run_times": {"this_property": ["r²SCAN+rVV10 single point with independent-particle optics (6 atoms, 450 k-points, 225-point k-mesh for the optics, 69 bands, k·p interpolation between the k-points): 47 s on 4 vCPUs (AMD EPYC)."]}}